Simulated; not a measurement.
{"material": "amorphous Ti₅₈Ta₄₂ oxide", "nominal_atomic_percent": {"O": 68.85, "Ta": 13.08, "Ti": 18.07}, "how_its_cells_were_made": "The learned potential PET-MAD-S 1.6 cooled 6 melts of about 100 atoms (starting temperature 3900 to 4100 K) at 86 to 91 K/ps, with its pressure corrected to DFT's, to 45% of their starting temperature, and then to 300 K in a few ps. VASP, in r²SCAN+rVV10 without spin, then relaxed each glass's atoms and volume at 0 K. Springs kept the hot anions from pairing. So fast a quench leaves more disorder than a real glass has, and the composition may really crystallise or unmix.", "cell": "Number 6 of 6. One cell's values scatter about the glass's.", "atoms_in_the_cell": {"O": 66, "Ta": 12, "Ti": 18}, "structure": {"method": "A learned potential's quench, last relaxed in r²SCAN+rVV10 by our DFT code.", "cubic_cell_side_angstrom": 10.441, "positions_angstrom": {"O": [[9.47, 0.53, 3.48], [6.51, 0.25, 6.3], [5.29, 7.26, 3.69], [8.35, 7.41, 5.82], [9.76, 6.48, 7.59], [5.14, 3.49, 8.57], [3.85, 6.88, 5.62], [0.72, 1.59, 5.97], [8.75, 0.47, 5.75], [8.71, 7.77, 1.46], [9.78, 0.78, 8.24], [3.34, 2.06, 5.23], [8.01, 2.9, 4.49], [0.52, 3.39, 4.04], [3.8, 4.56, 6.2], [5.8, 2.88, 6.04], [6.31, 5.2, 5.17], [2.92, 4.62, 3.95], [1.48, 7.27, 6.01], [7.22, 2.55, 10.21], [4.32, 9.64, 5.23], [2.6, 7.72, 3.54], [2.39, 2.96, 7.3], [8.65, 9.0, 8.08], [3.29, 8.71, 7.19], [9.23, 3.06, 2.03], [5.11, 4.89, 2.62], [8.69, 0.45, 0.44], [10.24, 6.05, 3.66], [3.44, 6.98, 0.61], [7.73, 2.61, 7.58], [1.16, 4.95, 6.25], [7.41, 5.18, 7.66], [6.67, 9.49, 0.96], [1.29, 5.37, 9.29], [4.19, 9.42, 2.41], [3.68, 6.34, 8.41], [6.16, 8.06, 7.21], [4.36, 0.96, 7.8], [7.03, 0.07, 9.09], [8.94, 5.13, 10.15], [6.09, 7.05, 1.36], [7.57, 7.31, 9.57], [10.17, 8.42, 4.32], [0.82, 1.48, 1.33], [1.12, 6.95, 1.45], [8.1, 5.32, 2.44], [3.43, 4.37, 0.64], [5.52, 1.2, 4.04], [4.69, 9.28, 9.05], [6.31, 5.03, 0.02], [3.2, 1.81, 2.57], [0.85, 9.24, 2.15], [7.08, 9.44, 3.69], [7.33, 1.34, 2.34], [1.99, 10.18, 4.47], [10.29, 3.29, 8.31], [4.87, 1.09, 0.32], [1.71, 0.24, 8.47], [1.09, 4.16, 1.38], [2.58, 2.07, 9.89], [10.05, 8.99, 10.15], [9.05, 4.88, 5.46], [0.26, 9.31, 6.52], [1.51, 7.92, 8.77], [2.77, 9.51, 0.12]], "Ta": [[2.0, 3.54, 5.21], [10.07, 6.65, 5.57], [4.68, 5.58, 4.38], [5.06, 9.61, 7.08], [8.0, 0.76, 7.57], [9.24, 4.18, 3.54], [0.14, 10.39, 4.99], [7.35, 0.75, 4.22], [2.53, 8.49, 1.75], [8.14, 9.05, 10.12], [2.28, 2.67, 1.19], [0.32, 9.36, 8.44]], "Ti": [[10.22, 7.73, 2.55], [7.34, 3.97, 6.03], [2.75, 6.0, 6.87], [7.78, 6.12, 0.85], [10.04, 5.01, 8.72], [4.36, 2.79, 7.07], [4.88, 5.6, 1.02], [0.98, 1.92, 7.82], [5.85, 8.56, 2.54], [2.77, 8.46, 5.19], [1.91, 5.52, 0.52], [3.3, 8.0, 9.04], [7.74, 7.18, 7.53], [3.67, 0.51, 9.59], [6.81, 3.85, 9.06], [3.8, 0.78, 4.02], [6.71, 1.02, 0.63], [9.52, 1.32, 1.78]]}}, "density": {"method": "The volume that VASP's r²SCAN+rVV10 gave after the learned potential's quench.", "known_error": "It was 4% from the measured density (root mean square) in 45 oxide glasses and dense films.", "g_per_cm3": 5.96}, "thermal_conductivity": {"method": "Calculated by the harmonic theory of Allen and Feldman, in r²SCAN+rVV10 without spin, by our plane-wave PAW DFT code. That relaxed the cell's atoms again at its volume, to 0.003 eV/Å, and found its force constants by perturbation theory, at 500 eV and Γ. They were interpolated to 4×4×4 wavevectors, with the long-ranged forces of the Born charges. A mode's diffusivity sums its couplings to the others by the heat flux, and we gave that sum's delta function a Gaussian's standard deviation of 1.3 meV, which is four spacings of the lower half of the modes. The modes have Bose–Einstein statistics, and the structure is frozen at every temperature. Anharmonicity, the long free paths of sound waves, any electrons' heat and a film's interfaces are left out.", "known_error": "It usually reads low, and it failed its check on films. For about 55 bulk oxide glasses at room temperature, it gave a median 0.8 of the measured value, and 0.65 to 1.1 for eight in ten. About a quarter of those were measured as diffusivities, which we multiplied by our own heat capacities. For 19 oxide and nitride films the median was 0.8 too, but that range was 0.5 to 1.6, and it predicted the changes between one laboratory's films no better than assuming none. In–Zn and In–Ga–Zn oxides read 0.45 to 0.75, and no oxide of Hf or Zr could be checked. Other temperatures are nearly unchecked, and the cold values can be much lower still, as Si₃N₄'s was at 100 K.", "at_300_k_w_per_m_k": 0.912, "along_x_y_and_z_at_300_k_w_per_m_k": [0.965, 0.884, 0.886], "by_temperature_w_per_m_k": {"100 K": 0.412, "150 K": 0.595, "200 K": 0.733, "250 K": 0.836, "300 K": 0.912, "400 K": 1.01, "500 K": 1.07, "600 K": 1.1}}, "dielectric_response": {"method": "Perturbation theory in r²SCAN+rVV10 by our DFT code, on a shifted 2×2×2 mesh, with the ions' part from the harmonic modes at Γ. One soft mode can dominate that part in a cell.", "known_error": "These weren't themselves checked against measurements. In 356 oxide cells both constants were a median 2% above those of a method in VASP, whose static constant erred by about 25% against measured oxides. That one was 1.6 to 1.8 times too high for five of nine films with much La or Zr, and only 0.4 to 0.6 of the four highest measured constants, those of Nb₂O₅, SrTa₂O₆, LaLuO₃ and a bismuth borate.", "electronic_dielectric_constant": 5.29, "static_dielectric_constant": 30.3, "mean_born_charges_e": {"O": -2.66, "Ta": 6.52, "Ti": 5.4}}, "run_times": ["r²SCAN+rVV10 relaxation, perturbation theory with a field and Allen–Feldman sums in our DFT code (96 atoms): 485 s on 16 vCPUs (AMD EPYC)."]}